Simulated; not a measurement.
{"formula": "NaYTeS", "space_group": "R3m", "property": "refractive index and optical absorption", "method": {"name": "r²SCAN+rVV10 by independent particles, moved to HSE06's gap, without excitons, local fields, phonons or spin–orbit coupling", "program": "dft", "known_error": "In our tests on 54 crystals with direct gaps over 1.2 eV, it missed the refractive index measured below the gap by 3% on average, while Abbe numbers were about a quarter too high, and absorption near the edge was often only half the measured."}, "notes": ["If p, d or f levels of Te form a band edge, spin–orbit coupling mixes them, which can shrink the spread between polarisations.", "The onsets share the error of HSE06's gap. In our tests on 150 semiconductors to which it gave 1 to 4 eV, HSE06 missed the measured gap by 0.3 eV on average, and was up to about 1 eV too narrow in ionic ones.", "Coordinates of k are in the reciprocal axes of the conventional cell.", "The remaining notes are on the crystal's structure and ground state.", "The gap in r²SCAN+rVV10 is typically 20 to 30% too narrow, by our tests.", "With spin–orbit coupling a gap in r²SCAN+rVV10 is usually too narrow, so it needn't be nearer the real one than the gap without."], "caution": "Some of these results are doubtful; see the notes after them.", "structure": {"cell": {"a": 4.166, "c": 21.139}, "sites": [["Na", "3a", 0, 0, 0], ["Y", "3a", 0, 0, 0.4825], ["Te", "3a", 0, 0, 0.2378], ["S", "3a", 0, 0, 0.7499]], "relaxed_in": "r²SCAN+rVV10", "starting_structure": "a calculated one from the Open Quantum Materials Database"}, "values": {"refractive_index_at_long_wavelengths": 2.47, "electronic_permittivity": 6.09, "refractive_index_at_589_nm": 2.71, "refractive_index_at_589_nm_by_polarisation": {"across c": 2.8, "along c": 2.52}, "birefringence_at_long_wavelengths": 0.157, "birefringence_at_589_nm": 0.285, "abbe_number": null, "onset_of_direct_absorption_at_1_per_μm_eV": 2.92, "onset_above_band_gap_eV": 1.05, "onset_of_direct_absorption_at_10_per_μm_eV": 2.99, "direct_absorption_at_589_nm_per_μm": 0, "efficiency_of_an_ideal_solar_cell_0.5_μm_thick_by_direct_absorption_percent": 3.2}, "ground_state": {"method": "r²SCAN+rVV10", "program": "dft", "energy_above_hull_meV_per_atom": 41, "magnetic_order": "none"}, "notes_on_the_results": {"notes": ["Every transition is moved up by 0.47 eV, which makes the least direct gap 2.92 eV, as in HSE06. The band gap in HSE06 is 1.87 eV, and without phonons nothing is absorbed between the two.", "The transition across r²SCAN+rVV10's least direct gap, at the zone-boundary point k = (0, 0.5, 1), is allowed: its Kane energy 2|p|²/m is 1.73 eV, as a mean over polarisations (2.6 across c and 0.00 along c).", "Some polarisation reaches 1 per μm at 2.92 eV, and at 3.16 eV all of them do, a spread of 0.24 eV. By axis, it is first reached at 2.92 eV across c and 3.16 eV along c.", "Up to 10 eV, the mean ε₂, smoothed by 0.1 eV, has peaks of 9.5 at 3.2 eV, 9.2 at 6.4 eV and 7.9 at 7.3 eV.", "The mean index rises by 0.2802 from 656 to 486 nm, for an Abbe number of 6.1, which doesn't count, since with phonons the crystal would absorb some of that light across its indirect gap.", "Sunlight (AM1.5G) offers 17.8 mA/cm² above the band gap of 1.87 eV, of which a film 500 nm thick on a mirror, with no reflection at its front, absorbs 2.3 by direct transitions. With only the radiative loss of a perfect absorber with that gap, a film's efficiency would be 3.2%. With so indirect a gap a real film also absorbs with a phonon's help, as silicon does, and could be far more efficient.", "Spin–orbit coupling, which is left out, narrows the least direct gap by 0.10 eV, and may move the onsets by as much."]}, "run_times": {"this_property": ["HSE06 single point with band energies (4 atoms, 196 k-points, bands at 2 k-points): 24 s on 16 vCPUs (Intel Xeon).", "r²SCAN+rVV10 single point with independent-particle optics (4 atoms, 196 k-points, 46 bands, k·p interpolation between the k-points): 84 s on 4 vCPUs (Intel Xeon).", "r²SCAN+rVV10 single point with independent-particle optics (4 atoms, 196 k-points, 1 k-point for the optics, 13 empty bands): 30 s on 4 vCPUs (Intel Xeon).", "Together these used 14 vCPU-minutes."]}}